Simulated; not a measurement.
{"formula": "BaCoIO6", "space_group": "P312", "property": "effective masses", "method": {"name": "r²SCAN without spin–orbit coupling or phonons, as the bare bands' conductivity masses, averaged over each edge's carriers at 300 K", "program": "The DFT code and BoltzTraP2 26.3.1"}, "notes": ["A carrier's mass is the harmonic mean over directions.", "The distance to the next band is the least at one k-point, among the states within 0.1 eV of the edge.", "Spin–orbit coupling on its heavy atoms can change the masses markedly.", "Coordinates of k are in the reciprocal axes of the conventional cell.", "The remaining notes are on the crystal's structure and ground state.", "The gap in r²SCAN is typically 20 to 30% too narrow, by our tests."], "caution": "Some of these results are doubtful; see the notes after them.", "values": {"electron_mass_mₑ": 2.4, "electron_masses_by_direction_mₑ": {"in the ab plane": 1.8, "along c": 7.2}, "electron_density_of_states_mass_mₑ": 3.8, "effective_density_of_conduction_states_at_300_K_per_cm3": 1.8e+20, "conduction_bottom_at": "near k = (0.33, 0.33, 0.01)", "distance_to_the_next_conduction_band_eV": 0.48, "hole_mass_mₑ": 14, "hole_masses_by_direction_mₑ": {"in the ab plane": 14, "along c": 14}, "hole_density_of_states_mass_mₑ": 18, "effective_density_of_valence_states_at_300_K_per_cm3": 1.9e+21, "valence_top_at": "near k = (0.33, 0.33, 0.01)", "distance_to_the_next_valence_band_eV": 0.03}, "structure": {"cell": {"a": 5.041, "c": 5.864}, "sites": [["Ba", "1a", 0, 0, 0], ["Co", "1d", "1/3", "2/3", 0.5], ["I", "1f", "2/3", "1/3", 0.5], ["O", "6l", 0.38, 0.0019, 0.6817]], "relaxed_in": "r²SCAN", "starting_structure": "a calculated one, made by putting other elements into a structure from the Materials Project or the Crystallography Open Database and relaxing it with the learned potential PET-OMat"}, "ground_state": {"method": "r²SCAN", "program": "dft", "energy_above_hull_meV_per_atom": 0, "magnetic_order": "none"}, "notes_on_the_results": {"notes": ["HSE06 puts the conduction bottom at Γ, so the electrons' masses may differ from these.", "HSE06 puts the valence top at K, so the holes' masses may differ from these.", "The gap of these bands, 2.09 eV, is well under HSE06's with spin–orbit coupling, 4.10, but HSE06 can overstate the gaps of such compounds, so either may be the nearer."], "on_the_method": {"known_error": "We have no test on bands as narrow as its holes', whose masses depend strongly on the functional, and whose real carriers often hop as small polarons."}}, "run_times": {"this_property": ["r²SCAN single point with band energies, 4 runs (9 atoms, 81 k-points): from 9 s (bands at 2 k-points) to 33 s (bands at 158 k-points) on 4 vCPUs (Intel Xeon), summing to 75 s.", "r²SCAN single point with band energies, 2 runs (9 atoms, 81 k-points, bands at 320 k-points): 7 to 21 s each on 16 vCPUs.", "BoltzTraP2, band interpolation and Boltzmann transport (9 atoms, 5 bands, 193 irreducible k-points): 5 s on 4 vCPUs (AMD EPYC).", "Together these used 13 vCPU-minutes."]}}